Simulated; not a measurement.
{"formula": "BaCr2(SeO3)4", "space_group": "P-1", "property": "band gap and magnetic moments under pressure", "method": {"name": "r²SCAN+U (U = 1 eV on Cr), from cells of slightly less and more volume with the shape and atoms relaxed, at 0 K", "program": "dft", "known_error": "In our tests of r²SCAN on nine mostly stiff crystals without moments, the gap's dE/d ln V was on average 1.0 eV from the measured one and its dE/dP 7 meV per GPa, though a soft crystal's error per GPa can be many times that, and those tests say nothing of a magnet's slopes."}, "notes": ["The remaining notes are on the crystal's structure and ground state.", "In our tests on oxides, the gap in r²SCAN with a U missed measured ones by 0.5 eV on average, and was about as often too wide as too narrow.", "r²SCAN+U can choose the wrong magnetic order, or give one to a crystal that really has none."], "caution": "Some of these results are doubtful; see the notes after them.", "values": {"gap_slope_with_pressure_meV_per_GPa": 17.2, "gap_slope_with_log_volume_eV": -0.89, "least_direct_gap_slope_with_log_volume_eV": -1.59, "log_moment_slope_with_log_volume": 0.07, "hydrostatic_bulk_modulus_GPa": 52.1}, "structure": {"cell": {"a": 5.223, "b": 6.826, "c": 7.732, "alpha": 85.4, "beta": 90.07, "gamma": 85.8}, "sites": [["Ba", "1a", 0, 0, 0], ["Cr", "1b", 0, 0, 0.5], ["Cr", "1e", 0.5, 0.5, 0], ["Se", "2i", 0.0074, 0.449, 0.2567], ["Se", "2i", 0.4812, 0.2076, 0.6691], ["O", "2i", 0.0262, 0.7119, 0.569], ["O", "2i", 0.1708, 0.6404, 0.9046], ["O", "2i", 0.2363, 0.9339, 0.31], ["O", "2i", 0.2741, 0.0274, 0.6701], ["O", "2i", 0.3124, 0.3809, 0.1982], ["O", "2i", 0.4464, 0.2519, 0.8842]], "relaxed_in": "r²SCAN+U (U = 1 eV on Cr)", "starting_structure": "a guess, made by putting other elements into another crystal's structure, and relaxing or resizing it with learned potentials"}, "ground_state": {"method": "r²SCAN+U", "program": "dft", "energy_above_hull_meV_per_atom": 0, "band_gap_eV": 3.12, "magnetic_order": "antiferromagnetic"}, "notes_on_the_results": {"notes": ["With 2% less and more volume (steps of 0.02 in ln V), and the shape and atoms relaxed, in the same magnetic order, the pressure changes by +1.09 and −1.00 GPa, which is a bulk modulus of 52.1 GPa. Each 1% of volume changes a by 0.16%, b by 0.55% and c by 0.24%, and the angles too.", "The r²SCAN+U gap changes by +17 meV when squeezed and by −19 meV when stretched, so dE/d ln V is −0.89 eV and dE/dP is 17.2 meV per GPa.", "The least direct gap changes by +30 meV when squeezed and by −34 meV when stretched, so its dE/d ln V is −1.59 eV and its dE/dP is 30.5 meV per GPa.", "The integral of the spin density's size, which is 0.33 μB per atom, changes by −0.13% when squeezed and by +0.13% when stretched, so d ln m/d ln V is 0.07.", "A slope of under 1 eV in the volume is within the method's error, so even its sign is unsure."]}, "run_times": {"this_property": ["r²SCAN+U relaxation in a fixed cell, 9 runs (38 atoms, 72 k-points, spin-polarised): from 92 s (4 steps) to 2.9 min (6 steps) on 16 vCPUs (AMD EPYC), summing to 19 min.", "r²SCAN+U single point with band energies, 3 runs (38 atoms, 72 k-points, spin-polarised): from 60 s (bands at 48 k-points) to 74 s (bands at 55 k-points) on 16 vCPUs (AMD EPYC), summing to 3.3 min.", "Together these used 6.0 vCPU-hours."]}}